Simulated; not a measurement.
{"material": "amorphous Ni₅₀W₅₀", "nominal_atomic_percent": {"Ni": 50.0, "W": 50.0}, "how_its_cells_were_made": "The learned potential PET-MAD-S 1.6 cooled 6 melts of about 100 atoms (starting temperature 2100 to 2600 K) at 16 to 20 K/ps, with its pressure corrected to DFT's, to 45% of their starting temperature, and then to 300 K in a few ps. VASP, in r²SCAN at one k-point, without spin, then relaxed each glass's atoms and volume at 0 K. So fast a quench leaves more disorder than a real glass has, and the composition may really crystallise or unmix.", "cell": "Number 1 of 6. One cell's values scatter about the glass's.", "atoms_in_the_cell": {"Ni": 50, "W": 50}, "structure": {"method": "A learned potential's quench, relaxed in r²SCAN by VASP.", "cubic_cell_side_angstrom": 11.01, "positions_angstrom": {"Ni": [[8.32, 7.52, 5.13], [4.49, 5.7, 0.33], [2.67, 10.17, 7.88], [10.87, 6.98, 6.83], [3.75, 8.03, 7.43], [1.03, 2.48, 7.44], [2.63, 4.14, 8.35], [2.96, 2.74, 1.57], [9.27, 0.51, 6.16], [7.35, 2.62, 5.81], [7.36, 8.18, 2.08], [1.88, 6.35, 7.75], [2.49, 0.55, 5.63], [0.24, 9.04, 8.35], [10.8, 8.83, 10.78], [5.79, 7.68, 10.97], [5.06, 0.29, 3.58], [0.63, 4.56, 6.64], [3.92, 7.57, 4.94], [3.76, 5.7, 6.51], [9.47, 5.06, 7.71], [3.45, 0.43, 1.79], [1.79, 10.14, 10.16], [6.5, 2.21, 3.48], [10.7, 7.67, 4.54], [7.63, 5.15, 6.19], [5.61, 1.82, 9.26], [4.19, 9.12, 9.68], [9.48, 3.13, 6.37], [1.3, 1.16, 0.73], [0.29, 5.74, 3.11], [1.24, 3.55, 0.28], [7.85, 7.67, 9.91], [9.23, 7.17, 0.64], [1.59, 3.97, 3.94], [1.66, 6.19, 5.27], [6.11, 8.31, 8.46], [8.73, 9.84, 4.15], [10.15, 2.55, 10.9], [2.08, 8.02, 9.26], [9.01, 6.47, 2.99], [9.81, 1.79, 8.43], [6.99, 0.31, 4.97], [5.1, 10.75, 8.06], [9.91, 9.17, 6.34], [6.82, 5.79, 8.52], [3.61, 5.34, 4.04], [7.66, 3.32, 8.25], [1.41, 1.77, 9.54], [0.66, 7.07, 1.09]], "W": [[0.26, 2.21, 5.17], [9.97, 0.53, 1.67], [4.58, 7.15, 2.4], [8.18, 4.1, 3.72], [3.35, 1.66, 7.91], [0.15, 4.05, 9.14], [10.61, 0.16, 10.11], [4.5, 9.88, 5.93], [9.01, 1.52, 3.91], [0.27, 10.3, 4.44], [7.25, 0.03, 2.24], [1.32, 9.79, 1.65], [6.58, 6.3, 3.89], [3.06, 7.96, 0.51], [1.68, 8.73, 5.99], [10.6, 6.75, 9.45], [6.18, 4.01, 10.36], [8.07, 2.94, 1.45], [0.46, 0.14, 7.19], [7.19, 5.76, 1.27], [5.53, 1.71, 0.96], [4.38, 6.17, 8.94], [10.24, 4.98, 1.05], [10.08, 8.66, 2.4], [1.94, 5.76, 10.27], [7.33, 9.46, 6.44], [1.86, 7.61, 3.24], [8.66, 4.83, 10.11], [6.39, 10.37, 10.12], [7.96, 1.49, 10.35], [5.36, 4.2, 2.25], [3.71, 0.52, 10.34], [3.73, 3.37, 10.41], [9.99, 5.35, 5.14], [10.97, 2.96, 2.41], [8.56, 7.31, 7.66], [2.49, 5.16, 1.79], [5.22, 3.89, 7.72], [1.58, 1.14, 3.25], [3.88, 2.49, 3.77], [7.33, 0.9, 7.68], [8.83, 9.95, 8.61], [3.16, 9.76, 3.65], [5.91, 6.97, 6.36], [6.1, 8.97, 4.07], [5.54, 4.14, 5.05], [5.09, 1.54, 5.96], [8.48, 9.66, 0.37], [2.87, 3.41, 5.96], [5.14, 9.71, 1.35]]}}, "density": {"method": "The volume that VASP's r²SCAN gave after the learned potential's quench.", "known_error": "Against 31 measured amorphous metals it was 3% high on average, and its root-mean-square error in a change was 9%.", "g_per_cm3": 15.1}, "resistivity": {"method": "Calculated by the Kubo–Greenwood formula, in r²SCAN without spin, by our plane-wave PAW DFT code, at 500 eV on a shifted 3×3×3 mesh. The formula's delta function is broadened to a half-width of 0.1 eV at 1/e of its height. The conductivity is averaged over the axes. The structure is VASP's relaxed one, with no thermal motion, so the temperature enters only by the Fermi function. Spin–orbit coupling, localisation beyond the cell, and a real sample's impurities, voids and surfaces are left out.", "known_error": "It narrowly missed our bar on 93 measured amorphous metals with under 40% of Mn, Fe and Co. It was about 10% low on average, and the root-mean-square error of the logarithm was 26% (32% among films), against 53% for one constant. By a split made afterwards, the 71 that are based on transition metals give 21% against 28%, with 83% of clearly different pairs in the right order, where our bar is 85%. All ten that measure over 300 µΩ cm came out at 0.4 to 0.7 of that. Only one of the 93 held nitrogen, and none was a boride or phosphide of an early transition metal.", "at_300_k_microohm_cm": 130.0, "at_other_broadenings_microohm_cm": {"0.05 eV": 127.0, "0.2 eV": 132.0, "0.4 eV": 130.0}, "notes_on_the_results": {"cautions": ["Among the checked alloys that were calculated at 100 to 200 µΩ cm, one constant did as well as this method (22%), so a small difference from another such alloy may not be real."]}}, "density_of_states": {"method": "Our sums over the same levels, in r²SCAN without spin, by our plane-wave PAW DFT code, each broadened by exp(−x²/s²) with s = 0.15 eV, and counting both spins.", "known_error": "It wasn't checked against measurements. A measured Sommerfeld coefficient is larger than the bare one, by the electrons' coupling to vibrations and spins.", "at_the_fermi_level_per_ev_and_atom": 0.87}, "run_times": ["r²SCAN ground state and Kubo–Greenwood sums in our DFT code (100 atoms): 265 s on 16 vCPUs (AMD EPYC)."]}